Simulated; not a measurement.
{"formula": "Ca2ScSbO6", "space_group": "P2_1/m", "property": "effective masses", "method": {"name": "r²SCAN without spin–orbit coupling or phonons, as the bare bands' conductivity masses, averaged over each edge's carriers at 300 K", "program": "The DFT code and BoltzTraP2 26.3.1", "known_error": "In our tests against HSE06 with spin–orbit coupling, r²SCAN's mean masses were 8% off for the electrons of 12 semiconductors and 13% off for the holes of nine, which were mostly too light."}, "notes": ["A carrier's mass is the harmonic mean over directions.", "The distance to the next band is the least at one k-point, among the states within 0.1 eV of the edge.", "Coordinates of k are in the reciprocal axes of the conventional cell.", "The remaining notes are on the crystal's structure and ground state.", "The gap in r²SCAN is typically 20 to 30% too narrow, by our tests."], "caution": "The crystal's structure or ground state is in some doubt; see the notes after the results.", "values": {"electron_mass_mₑ": 0.57, "electron_masses_by_direction_mₑ": {"at 14° from [10−1]": 0.49, "at 16° from [101]": 0.59, "along b": 0.64}, "electron_density_of_states_mass_mₑ": 0.56, "effective_density_of_conduction_states_at_300_K_per_cm3": 1e+19, "conduction_bottom_at": "Γ", "distance_to_the_next_conduction_band_eV": 1.62, "hole_mass_mₑ": 1.5, "hole_masses_by_direction_mₑ": {"along b": 0.52, "at 12° from the normal to the ab plane": 9.4, "at 12° from a": 40}, "hole_density_of_states_mass_mₑ": 3.9, "effective_density_of_valence_states_at_300_K_per_cm3": 2e+20, "valence_top_at": "zone-boundary point k = (0, 0, 0.5)", "distance_to_the_next_valence_band_eV": 0.19}, "structure": {"cell": {"a": 5.497, "b": 7.847, "c": 5.662, "beta": 89.98}, "sites": [["Ca", "2e", 0.0175, 0.25, 0.5605], ["Ca", "2e", 0.4971, 0.25, 0.0439], ["Sc", "2a", 0, 0, 0], ["Sb", "2d", 0.5, 0, 0.5], ["O", "2e", 0.6037, 0.25, 0.4657], ["O", "2e", 0.906, 0.25, 0.9635], ["O", "4f", 0.2123, 0.0514, 0.3081], ["O", "4f", 0.3113, 0.0507, 0.7865]], "relaxed_in": "r²SCAN", "starting_structure": "a calculated one from the Open Quantum Materials Database"}, "ground_state": {"method": "r²SCAN", "program": "dft", "energy_above_hull_meV_per_atom": 31, "magnetic_order": "none"}, "notes_on_the_results": {"notes": ["The remaining notes are on the crystal's structure and ground state.", "The crystal lies 31 meV per atom above another structure of this formula, one from the Materials Project in space group P2_1/c."]}, "run_times": {"this_property": ["r²SCAN single point with band energies, 5 runs (20 atoms, 36 k-points): from 11 s (bands at 76 k-points) to 20 s (bands at 320 k-points) on 16 vCPUs (AMD EPYC), summing to 81 s.", "r²SCAN single point with band energies (20 atoms, 36 k-points, bands at 6 k-points): 13 s on 4 vCPUs (AMD EPYC).", "BoltzTraP2, band interpolation and Boltzmann transport (20 atoms, 5 bands, 599 irreducible k-points): 33 s on 4 vCPUs (AMD EPYC).", "Together these used 25 vCPU-minutes."]}}